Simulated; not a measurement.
{"formula": "K2Pb2Ge2O7", "space_group": "P-3", "property": "spin–orbit splittings at the band edges", "method": {"name": "r²SCAN with spin–orbit coupling", "program": "dft", "known_error": "In our tests on 11 semiconductors with no atom heavier than tellurium, r²SCAN's split-off energies were typically 5% under the measured ones (in Carrier and Wei, arXiv:cond-mat/0403409), while its gaps are usually too narrow, and its spin splittings have had only one test against measurement (Sakano et al., arXiv:1205.3005)."}, "notes": ["The bands, and so the gap, were made self-consistent with spin–orbit coupling, with no atom moved.", "The crystal has an inversion, which with time reversal keeps every level twofold, so no band's spins are split.", "Coordinates of k are in the reciprocal axes of the conventional cell.", "The remaining notes are on the crystal's structure and ground state.", "The gap in r²SCAN is typically 20 to 30% too narrow, by our tests."], "structure": {"cell": {"a": 5.786, "c": 7.911}, "sites": [["K", "2d", "1/3", "2/3", 0.4241], ["Pb", "2d", "1/3", "2/3", 0.8816], ["Ge", "2c", 0, 0, 0.2255], ["O", "1a", 0, 0, 0], ["O", "6g", 0.1156, 0.3274, 0.708]], "relaxed_in": "r²SCAN", "starting_structure": "a calculated one from the Materials Project"}, "values": {"r²SCAN_gap_without_the_coupling_eV": 3.51, "r²SCAN_gap_with_the_coupling_eV": 3.42, "valence_top_at": "Γ", "conduction_bottom_at": "near k = (0.67, −0.33, 0.08)", "valence_spin_splitting_meV": 0, "valence_spin_splitting_coefficient_α_eV_Å": 0, "conduction_spin_splitting_meV": 0, "conduction_spin_splitting_coefficient_α_eV_Å": 0}, "ground_state": {"method": "r²SCAN", "program": "dft", "energy_above_hull_meV_per_atom": 0, "magnetic_order": "none"}, "notes_on_the_results": {"notes": ["Without the coupling, neither edge is a threefold level that lies clear of the other bands, so no split-off energy is given."]}, "run_times": {"this_property": ["r²SCAN+SOC single point with band energies (13 atoms, 48 k-points, with a search for the band edges over many further k-points): 10 s on 16 vCPUs (AMD EPYC)."]}}